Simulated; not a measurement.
{"formula": "Li8Zn2Ge3", "space_group": "R-3c", "property": "Bader charges", "method": {"name": "r²SCAN, with Bader's analysis of the density", "program": "our DFT code", "known_error": "In our tests on over 100 crystals, our DFT code's and VASP's mean charges of an element differed by 0.01 e in the median, and by about 0.3 e at most, in perchlorates, where our DFT code's match a calculation with all the electrons."}, "notes": ["A Bader charge is not an oxidation state: in a salt it's usually smaller, and in an alloy it also counts how the atoms share the space.", "Our own script averages the atoms' charges, and gives any maximum of the density on a bond between two like atoms of a non-metal or metalloid to those atoms.", "Electrons between the atoms, as in an electride, count as an atom's unless the density has a maximum there.", "The remaining notes are on the crystal's structure and ground state.", "A measured crystal that otherwise matches it is reported with a distortion to a lower symmetry, which the calculated one lacks."], "structure": {"cell": {"a": 7.485, "c": 24.273}, "sites": [["Li", "12c", 0, 0, 0.1998], ["Li", "36f", 0.0041, 0.3547, 0.1959], ["Zn", "12c", 0, 0, 0.082], ["Ge", "18e", 0.6741, 0, 0.25]], "relaxed_in": "r²SCAN", "starting_structure": "a measured one from the Crystallography Open Database"}, "values": {"mean_charges_e": {"Li": 0.85, "Zn": -0.32, "Ge": -2.05}, "mean_basin_volumes_Å3": {"Li": 3.8, "Zn": 22.6, "Ge": 40.3}}, "ground_state": {"method": "r²SCAN", "program": "our DFT code", "energy_above_hull_meV_per_atom": 0, "magnetic_order": "none"}, "notes_on_the_results": {"notes": ["The remaining notes are on the crystal's structure and ground state.", "The crystal's relaxation began in space group R3c with 26 atoms in the primitive cell, and ended within 0.03 Å of the higher symmetry of space group R-3c."]}, "run_times": {"this_property": ["Our DFT code, r²SCAN single point with Bader charges (26 atoms, 245 k-points): 22 s on 16 vCPUs (AMD EPYC)."]}}